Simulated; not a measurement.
{"subject": "A step of wet etching: the Si–Ge bond of SiH₂(GeH₃)–GeH₃, attacked in water by H₂O₂, as an oxidant, with 2 further water molecules", "context": "The cluster is a free molecule that stands for one site of SiGe, with no lattice to hold it. The etchant is met in peroxide baths. Clusters and etchants are crossed systematically, so this needn't be a workable etch, and one step's rate isn't a film's etch rate.", "cluster_smiles": "[GeH3][SiH2:1][GeH3:2]", "etchant_smiles": "[OH:3][OH:4]", "numbered_atoms": "1 is the centre, 2 leaves it, and 3 or an atom like it attacks, and parts from 4. Protons on N, O, S and halogens are free to move, so the names are of the starting forms.", "total_charge": 0, "method": {"search": "A learned potential (OrbMol-v2), with a correction for the solvent that we fitted to DFT, searched at random for the complexes, intermediates and saddles, with protons passing directly or by way of the other molecules. It kept only paths on which the named etchant breaks the named bond, though a water may bind the centre too, and which leave the cluster's other bonds whole. So an attack by another of the molecules, on another bond or on a capping group may be faster. Most of that search ran on a quicker network that we taught to copy the potential, which then refined the lowest. All structures are closed shells, so no path by way of radicals, or of the solid's own electrons and holes, was searched.", "structures_and_vibrations": "B3LYP-D4 in PySCF, in a C-PCM continuum of water with SMD's radii (but at least 2 Å for metals), then converged the lowest candidates, followed each saddle downhill to both its ends by relaxations in short steps, and gave the vibrations, by differences of its forces. Its basis is def2-SVP on H to F, and def2-TZVP on heavier atoms without the main groups' f functions, with diffuse functions on N, chalcogens and halogens. Every structure, vibration and energy here is from DFT or beyond. ", "energies": "Final energies are single points by PySCF, in the def2-TZVPD basis with density fitting, in SMD's continuum of water at 25 °C, with SMD18's radii for Br and I and at least 2 Å for each metal. Elements past Kr have def2's scalar-relativistic core potentials, and there is no other relativity, no spin–orbit coupling and no counterpoise correction. The second continuum is C-PCM, with 1.2 times the van der Waals radii (1.32 Å for H, and at least 2.4 Å for metals) and no surface tensions. The values in a vacuum are on the same structures. There most ions with two or more negative charges don't bind their last electrons, which only the basis holds in. CCSD(T) is a composite estimate of its basis limit in a vacuum, with ωB97M-V's solvation energy added: Hartree–Fock in quadruple zeta, MP2's correlation extrapolated from triple and quadruple zeta (both by PySCF), and Psi4's DLPNO-CCSD(T) less its local MP2 in triple zeta, with its normal cut-offs, but for a tight one on pairs and looser ones on triples. The bases are jun-cc-pV(n+d)Z for H, B to F and Al to Cl, cc-pwCVnZ for the d block, and aug-cc-pwCVnZ less its highest diffuse shell for the heavier p block, with core potentials from Cu on. The d block's outer cores and the heavier p block's d shells are correlated, and other cores are frozen. On 14 small reactions of ours, the local approximation was 0.014 eV (0.6% of their mean size) from canonical CCSD(T) on average, and at most 0.04 eV (3%), and bound every complex a little too weakly.", "charges_and_bond_orders": "Charges, Wiberg's bond orders (both in intrinsic atomic orbitals) and frontier levels are ωB97M-V's in SMD. Atoms are numbered by their lines in that point's own structure, and angles are in degrees.", "free_energies": "A free energy adds to each method's energy the zero-point and thermal terms of a rigid rotor and harmonic oscillator, with Grimme's free-rotor entropy for soft modes, at 1 mol/L. Each state is the lowest arrangement that was found for it, with no symmetry number or entropy of conformers, so values are for one bond. Changes of conformer and of hydrogen bonds, the moves of protons away from an intermediate's centre or within the reactants' and products' complexes, and a metal's uptake of water are all taken to be fast.", "barriers_and_rates": "The barrier is the largest rise in free energy along the path, from the separate reactants, their complex, or any intermediate that is reached before that rise's top. B3LYP-D4, with estimated thermal terms, judges which minima off the path are so reached. But where such a minimum seemed deep enough to raise the barrier, and its way in lay within about 30 kJ/mol of that top, ωB97M-V at 25 °C settles it for all methods. Every method's barrier is along the path that is lowest by ωB97M-V, which needn't be its own lowest. Rates are Eyring's, with no tunnelling or recrossing. The continuum is that of pure water at 25 °C at every temperature, which is a rough stand-in for a hot or concentrated bath, and its own entropy is counted in the energy. Bringing molecules together costs a gas's entropy here, so a barrier from the separate reactants probably grows too fast with temperature, by roughly 15 kJ/mol in 100 K, and these rates give no reliable activation energy."}, "known_errors": "These calculations missed their check against measurements, in every method. On 31 measured rates of molecules in water, ωB97M-V's barriers are 13 kJ/mol (17%) off on average, which is over a hundredfold in rate. It orders 49 of 53 clearly different pairs of molecules' rates rightly, but its differences are about as far off as the measured ones are large. Against 19 etch rates of Si, Ge and their compounds, each taken as one site's barrier, it's 27 kJ/mol (30%) off, and orders only 16 of 21 clear pairs rightly, so it doesn't predict selectivities. Its 22 activation energies are 30 kJ/mol (51%) too low on average. No molecule tested an oxidation, fluoride's attack on Si, or any bond of Si or Ge but Si–O, and nothing tested HfO₂, ZrO₂, a low-k film or any III–V compound but AlN. For bonds of Ge, ωB97M-V rightly makes SiGe slower than Si in TMAH, but with a barrier 40 kJ/mol (46%) too high. That of Ge in H₂O₂ is 57 (83%) too high, which wrongly makes it slower than Si there, though it really etches far faster. In our oxidations by peroxides, ωB97M-V is on average 14 kJ/mol (about 12% of the barrier) above CCSD(T) at 100 highest saddles whose O–O is over 1.7 Å, by up to 49, but on average level with it at 292 shorter ones. So a barrier with a long O–O is probably too high, and its choice between two mechanisms with unlike O–O lengths is unreliable. The products' complex is the lowest oxidised form that was found, which may lie further steps beyond the last saddle. In our own tests, three new searches in place of the one, with an earlier and less thorough way of following them up, moved 102 barriers by 4 kJ/mol (6%) on average, 13 of them by over 10, and by at most 26. Converging and vibrating the structures again in a triple-zeta basis on every atom moved 21 smaller cases' barriers by 1.2 kJ/mol (1.4%) on average, and by at most 4. The forces leave out the grid's response. Adding it, on a finer grid, moved 34 structures' free energies by 0.3 kJ/mol on average (0.4% of a typical barrier), and by at most 3.", "separate_reactants": {"about": "The zero of every level is the cluster alone at 1 mol/L, and the etchant together with its waters at 1 mol/L, each in the continuum. The etchant's waters are arranged as in a further search, for forms with fewer hydrogen bonds, whose softer vibrations lower the free energy. ", "cluster": {"centre": "Si2", "centre's_charge": 0.28, "centre's_neighbours": [{"atoms": "Si2–Ge3", "group": "GeH₃, which leaves", "length_ang": 2.39, "bond_order": 1.0, "charge": 0.23}, {"atoms": "Si2–Ge1", "group": "GeH₃", "length_ang": 2.391, "bond_order": 1.0, "charge": 0.23, "angle_from_the_leaving_atom": 111}, {"atoms": "Si2–H7", "group": "H", "length_ang": 1.488, "bond_order": 0.96, "charge": -0.12, "angle_from_the_leaving_atom": 110}, {"atoms": "Si2–H8", "group": "H", "length_ang": 1.488, "bond_order": 0.96, "charge": -0.12, "angle_from_the_leaving_atom": 109}], "highest_filled_eV": -9.557, "lowest_empty_eV": 1.316}, "etchant_with_its_waters": {"molecules": "H₂O₂ + 2 H₂O", "highest_filled_eV": -10.592, "imaginary_modes_counted_as_real_per_cm": ["34i"]}}, "mechanism": "oxidation in several steps", "lowest_path_found": [{"point": "the reactants' complex", "molecules": "Ge₂SiH₈ + H₂O₂ + 2 H₂O", "free_energy_at_25_C_kJ_per_mol": {"ωB97M-V": 33.3, "PBE0-D3(BJ)": 31.8, "r²SCAN-D4": 31.6, "LC-ωPBE-D3(BJ)": 34.4, "ωB97M-V in C-PCM": 45.0}, "energy_without_thermal_terms_by_ωB97M-V_kJ_per_mol": -25.8, "centre": "Si2", "centre's_charge": 0.28, "centre's_neighbours": [{"atoms": "Si2–Ge3", "group": "GeH₃, which leaves", "length_ang": 2.392, "bond_order": 1.0, "charge": 0.23}, {"atoms": "Si2–Ge1", "group": "GeH₃", "length_ang": 2.39, "bond_order": 1.0, "charge": 0.24, "angle_from_the_leaving_atom": 110}, {"atoms": "Si2–H11", "group": "H", "length_ang": 1.489, "bond_order": 0.96, "charge": -0.11, "angle_from_the_leaving_atom": 109}, {"atoms": "Si2–H12", "group": "H", "length_ang": 1.486, "bond_order": 0.96, "charge": -0.12, "angle_from_the_leaving_atom": 110}]}, {"point": "saddle 1", "what": "Between the two ends of its descents, Si2–O4 forms, H18 moves from O7 to O6 and H21 moves from O4 to O7.", "unstable_mode_per_cm": "186i", "that_mode_mostly_changes": ["O7–H18", "O6–H18"], "free_energy_at_25_C_kJ_per_mol": {"ωB97M-V": 124.7, "PBE0-D3(BJ)": 118.1, "r²SCAN-D4": 104.3, "LC-ωPBE-D3(BJ)": 135.0, "ωB97M-V in C-PCM": 129.6}, "energy_without_thermal_terms_by_ωB97M-V_kJ_per_mol": 66.5, "centre": "Si2", "centre's_charge": 0.57, "centre's_neighbours": [{"atoms": "Si2–Ge3", "group": "GeH₃, which leaves", "length_ang": 2.542, "bond_order": 0.75, "charge": 0.01}, {"atoms": "Si2–Ge1", "group": "GeH₃", "length_ang": 2.412, "bond_order": 0.92, "charge": 0.16, "angle_from_the_leaving_atom": 92}, {"atoms": "Si2–O4", "group": "O(O)", "length_ang": 1.905, "bond_order": 0.36, "charge": -0.54, "hydrogen_bonds_accepted": 1, "angle_from_the_leaving_atom": 177}, {"atoms": "Si2–H11", "group": "H", "length_ang": 1.491, "bond_order": 0.9, "charge": -0.17, "angle_from_the_leaving_atom": 91}, {"atoms": "Si2–H12", "group": "H", "length_ang": 1.492, "bond_order": 0.9, "charge": -0.17, "angle_from_the_leaving_atom": 91}], "other_changing_bonds": [{"atoms": "O4–H21", "length_ang": 1.654, "bond_order": 0.14}, {"atoms": "O6–H18", "length_ang": 1.126, "bond_order": 0.51}, {"atoms": "O7–H18", "length_ang": 1.319, "bond_order": 0.33}]}, {"point": "intermediate 1", "what": "an adduct", "molecules": "Ge₂SiH₉O₂⁻ + H₃O⁺ + H₂O", "free_energy_at_25_C_kJ_per_mol": {"ωB97M-V": 124.6, "PBE0-D3(BJ)": 119.5, "r²SCAN-D4": 107.2, "LC-ωPBE-D3(BJ)": 136.8, "ωB97M-V in C-PCM": 131.3}, "energy_without_thermal_terms_by_ωB97M-V_kJ_per_mol": 68.5, "centre": "Si2", "centre's_charge": 0.61, "centre's_neighbours": [{"atoms": "Si2–Ge3", "group": "GeH₃, which leaves", "length_ang": 2.414, "bond_order": 0.9, "charge": 0.16}, {"atoms": "Si2–Ge1", "group": "GeH₃", "length_ang": 2.556, "bond_order": 0.72, "charge": -0.01, "angle_from_the_leaving_atom": 91}, {"atoms": "Si2–O4", "group": "O(O)", "length_ang": 1.853, "bond_order": 0.41, "charge": -0.59, "hydrogen_bonds_accepted": 0, "angle_from_the_leaving_atom": 84}, {"atoms": "Si2–H11", "group": "H", "length_ang": 1.493, "bond_order": 0.9, "charge": -0.17, "angle_from_the_leaving_atom": 124}, {"atoms": "Si2–H12", "group": "H", "length_ang": 1.499, "bond_order": 0.88, "charge": -0.19, "angle_from_the_leaving_atom": 121}]}, {"point": "saddle 2", "what": "Between the two ends of its descents, Ge3–O4 forms, Si2–Ge3 breaks, O4–O5 breaks and H16 moves from O6 to O5.", "unstable_mode_per_cm": "486i", "that_mode_mostly_changes": ["O5–H16", "O4–O5", "O6–H16", "Ge3–O4"], "free_energy_at_25_C_kJ_per_mol": {"ωB97M-V": 137.1, "PBE0-D3(BJ)": 122.8, "r²SCAN-D4": 93.7, "LC-ωPBE-D3(BJ)": 158.5, "ωB97M-V in C-PCM": 142.2}, "energy_without_thermal_terms_by_ωB97M-V_kJ_per_mol": 88.7, "centre": "Si2", "centre's_charge": 0.64, "centre's_neighbours": [{"atoms": "Si2–Ge3", "group": "GeH₃, which leaves", "length_ang": 2.491, "bond_order": 0.75, "charge": 0.17}, {"atoms": "Si2–Ge1", "group": "GeH₃", "length_ang": 2.507, "bond_order": 0.77, "charge": 0.04, "angle_from_the_leaving_atom": 90}, {"atoms": "Si2–O4", "group": "O(O)", "length_ang": 1.794, "bond_order": 0.47, "charge": -0.57, "hydrogen_bonds_accepted": 0, "angle_from_the_leaving_atom": 72}, {"atoms": "Si2–H11", "group": "H", "length_ang": 1.495, "bond_order": 0.9, "charge": -0.18, "angle_from_the_leaving_atom": 123}, {"atoms": "Si2–H12", "group": "H", "length_ang": 1.497, "bond_order": 0.89, "charge": -0.19, "angle_from_the_leaving_atom": 124}], "other_changing_bonds": [{"atoms": "Ge3–O4", "length_ang": 2.593, "bond_order": 0.15}, {"atoms": "O4–O5", "length_ang": 1.606, "bond_order": 0.82}, {"atoms": "O5–H16", "length_ang": 1.344, "bond_order": 0.3}, {"atoms": "O6–H16", "length_ang": 1.103, "bond_order": 0.54}], "other_imaginary_modes_counted_as_real_per_cm": ["7i"]}, {"point": "the products' complex", "molecules": "Ge₂SiH₈O + 3 H₂O", "free_energy_at_25_C_kJ_per_mol": {"ωB97M-V": -393.8, "PBE0-D3(BJ)": -374.6, "r²SCAN-D4": -385.1, "LC-ωPBE-D3(BJ)": -386.2, "ωB97M-V in C-PCM": -381.5}, "energy_without_thermal_terms_by_ωB97M-V_kJ_per_mol": -455.7, "centre": "Si2", "centre's_charge": 0.86, "centre's_neighbours": [{"atoms": "Si2–Ge3", "group": "GeH₃(O), which leaves", "length_ang": 3.17, "bond_order": 0, "charge": 0.81}, {"atoms": "Si2–Ge1", "group": "GeH₃", "length_ang": 2.389, "bond_order": 0.97, "charge": 0.2}, {"atoms": "Si2–O4", "group": "O(Ge)", "length_ang": 1.664, "bond_order": 0.74, "charge": -0.95, "hydrogen_bonds_accepted": 2}, {"atoms": "Si2–H11", "group": "H", "length_ang": 1.488, "bond_order": 0.91, "charge": -0.17}, {"atoms": "Si2–H12", "group": "H", "length_ang": 1.488, "bond_order": 0.91, "charge": -0.16}]}], "barrier": {"at_25_C_kJ_per_mol": {"ωB97M-V": 137.1, "PBE0-D3(BJ)": 122.8, "r²SCAN-D4": 107.2, "LC-ωPBE-D3(BJ)": 158.5, "ωB97M-V in C-PCM": 142.2}, "range_over_the_methods_kJ_per_mol": 51.3, "that_range_as_percent_of_ωB97M-V's_barrier": 37, "by_ωB97M-V_it_runs": "from the separate reactants to saddle 2", "its_parts_by_ωB97M-V_kJ_per_mol": {"energy_in_a_vacuum": 101.9, "the_continuum": -13.2, "zero_point_energy": -3.8, "thermal_enthalpy": -2.5, "minus_T_times_entropy": 54.7}, "the_same_rise_by_the_structures'_B3LYP-D4_kJ_per_mol": 133.1}, "rates": [{"celsius": 25, "barrier_by_ωB97M-V_kJ_per_mol": 137.1, "log10_of_the_rate_per_second_with_1_mol_per_L_of_etchant": {"ωB97M-V": -11.2, "PBE0-D3(BJ)": -8.7, "r²SCAN-D4": -6.0, "LC-ωPBE-D3(BJ)": -15.0, "ωB97M-V in C-PCM": -12.1}, "log10_of_the_dilute_rate_constant_from_the_separate_reactants_by_ωB97M-V_L_per_mol_s": -11.2}, {"celsius": 80, "barrier_by_ωB97M-V_kJ_per_mol": 147.3, "log10_of_the_rate_per_second_with_1_mol_per_L_of_etchant": {"ωB97M-V": -8.9, "PBE0-D3(BJ)": -6.8, "r²SCAN-D4": -4.5, "LC-ωPBE-D3(BJ)": -12.1, "ωB97M-V in C-PCM": -9.7}}], "another_path": {"mechanism": "oxidation in one step", "points": ["the reactants' complex", {"point": "saddle 3", "what": "Between the two ends of its descents, Si2–O4 forms, Ge3–O4 forms, Si2–Ge3 breaks, O4–O5 breaks, H16 moves from O6 to O5, H18 moves from O7 to O6 and H21 moves from O4 to O7.", "unstable_mode_per_cm": "556i", "that_mode_mostly_changes": ["O5–H16", "O4–O5", "O6–H16", "Ge3–O4"], "free_energy_at_25_C_kJ_per_mol": {"ωB97M-V": 146.9, "PBE0-D3(BJ)": 130.8, "r²SCAN-D4": 97.2, "LC-ωPBE-D3(BJ)": 170.1, "ωB97M-V in C-PCM": 149.7}, "energy_without_thermal_terms_by_ωB97M-V_kJ_per_mol": 92.4, "centre": "Si2", "centre's_charge": 0.63, "centre's_neighbours": [{"atoms": "Si2–Ge3", "group": "GeH₃, which leaves", "length_ang": 2.489, "bond_order": 0.75, "charge": 0.16}, {"atoms": "Si2–Ge1", "group": "GeH₃", "length_ang": 2.508, "bond_order": 0.78, "charge": 0.05, "angle_from_the_leaving_atom": 90}, {"atoms": "Si2–O4", "group": "O(O)", "length_ang": 1.8, "bond_order": 0.46, "charge": -0.55, "hydrogen_bonds_accepted": 1, "angle_from_the_leaving_atom": 74}, {"atoms": "Si2–H11", "group": "H", "length_ang": 1.493, "bond_order": 0.9, "charge": -0.18, "angle_from_the_leaving_atom": 122}, {"atoms": "Si2–H12", "group": "H", "length_ang": 1.495, "bond_order": 0.9, "charge": -0.18, "angle_from_the_leaving_atom": 125}], "other_changing_bonds": [{"atoms": "Ge3–O4", "length_ang": 2.641, "bond_order": 0.15}, {"atoms": "O4–O5", "length_ang": 1.625, "bond_order": 0.8}, {"atoms": "O5–H16", "length_ang": 1.344, "bond_order": 0.3}, {"atoms": "O6–H16", "length_ang": 1.106, "bond_order": 0.53}, {"atoms": "O6–H18", "length_ang": 1.028, "bond_order": 0.65}, {"atoms": "O7–H18", "length_ang": 1.551, "bond_order": 0.18}]}, "the products' complex"], "barrier_at_25_C_kJ_per_mol": {"ωB97M-V": 146.9, "PBE0-D3(BJ)": 130.8, "r²SCAN-D4": 97.2, "LC-ωPBE-D3(BJ)": 170.1, "ωB97M-V in C-PCM": 149.7}}, "net_reaction": {"about": "That bond's reaction with the neutral reagent, between separate molecules in the continuum with no explicit water, each at 1 mol/L but for water, which is pure. The path's own products may differ from these, as by taking up water. Against eight measured equilibria, ωB97M-V's net reactions are 28 kJ/mol (109%) too favourable for the four in which HF replaces a borate's OH, and 6 (47%) off on average for the rest.", "smiles": "OO + [GeH3][SiH2][GeH3] >> O + [GeH3][O][SiH2][GeH3]", "free_energy_at_25_C_kJ_per_mol": {"ωB97M-V": -418.2, "PBE0-D3(BJ)": -396.6, "r²SCAN-D4": -407.6, "LC-ωPBE-D3(BJ)": -411.7, "CCSD(T)": -424.5, "ωB97M-V in C-PCM": -415.4}, "energy_without_thermal_terms_by_ωB97M-V_kJ_per_mol": -431.8}, "starts_in_the_search": 7988, "series": ["Si–GeH₃, with H or GeH₃ on the centre, in which what changes is the number of GeH₃ groups on the centre", "Si(GeH₃)–GeH₃, with H or OH on the centre, in which what changes is the number of OH groups on the centre", "Si(GeH₃)–GeH₃, with H or F on the centre, in which what changes is the number of F groups on the centre", "MH₂ with two M′H₃ groups, one of which leaves, in which what changes is the elements M and M′", "SiH₂(GeH₃)–GeH₃ with each etchant"], "structures_ang": {"the separate cluster": ["Ge -1.961 -0.333 0.190", "Si 0.163 0.576 0.803", "Ge 1.845 -0.081 -0.761", "H -2.370 0.162 -1.212", "H -1.897 -1.874 0.157", "H -3.062 0.081 1.189", "H 0.534 0.108 2.167", "H 0.075 2.062 0.844", "H 1.973 -1.617 -0.805", "H 3.225 0.506 -0.394", "H 1.476 0.410 -2.177"], "the reactants' complex": ["Ge -0.102 -1.448 -2.727", "Si -0.393 0.792 -1.946", "Ge -1.836 0.807 -0.038", "O 2.140 -0.723 0.425", "O 1.220 -1.591 1.113", "O 0.213 -0.085 3.306", "O 1.509 1.636 1.582", "H 1.004 -1.546 -3.798", "H 0.274 -2.388 -1.563", "H -1.417 -1.971 -3.343", "H -1.000 1.616 -3.027", "H 0.923 1.393 -1.607", "H -3.308 0.712 -0.492", "H -1.545 -0.398 0.877", "H -1.672 2.096 0.794", "H 0.511 -1.723 0.455", "H 1.904 0.179 0.786", "H 0.476 -0.729 2.614", "H -0.751 -0.022 3.223", "H 0.885 2.179 1.076", "H 0.966 1.214 2.288"], "saddle 1": ["Ge 0.935 2.142 -0.190", "Si -0.735 0.482 -0.715", "Ge -2.588 2.220 -0.697", "O 0.721 -0.747 -0.708", "O 0.242 -2.106 -0.988", "O 1.015 -3.380 1.152", "O 2.032 -1.217 1.532", "H 0.564 2.831 1.146", "H 2.411 1.690 -0.061", "H 0.901 3.251 -1.269", "H -1.061 0.106 -2.120", "H -1.422 -0.294 0.358", "H -2.511 3.394 -1.735", "H -4.005 1.615 -1.002", "H -2.853 2.993 0.642", "H 0.623 -3.065 0.272", "H 0.699 -2.324 -1.820", "H 1.510 -2.428 1.490", "H 0.271 -3.586 1.745", "H 1.667 -0.706 2.273", "H 1.583 -0.868 0.698"], "intermediate 1": ["Ge -1.558 0.087 2.846", "Si -0.918 -0.403 0.421", "Ge -1.726 1.759 -0.286", "O -0.489 -0.622 -1.368", "O 0.185 -1.913 -1.600", "O 2.474 -1.039 -2.173", "O 2.722 0.687 -0.355", "H -3.077 0.274 3.197", "H -1.147 -1.067 3.831", "H -0.917 1.338 3.546", "H -1.750 -1.643 0.449", "H 0.505 -0.579 0.859", "H -0.924 2.856 0.459", "H -1.678 2.125 -1.792", "H -3.198 1.930 0.164", "H 1.546 -1.480 -1.991", "H -0.329 -2.295 -2.334", "H 2.614 -0.309 -1.433", "H 3.163 -1.720 -2.064", "H 2.467 1.570 -0.671", "H 2.036 0.445 0.296"], "saddle 2": ["Ge -1.554 0.062 2.830", "Si -0.928 -0.643 0.507", "Ge -1.492 1.625 -0.354", "O -0.566 -0.625 -1.250", "O 0.158 -1.949 -1.801", "O 2.387 -0.976 -2.046", "O 2.521 1.034 -0.450", "H -3.071 0.338 3.081", "H -1.196 -1.018 3.907", "H -0.865 1.353 3.379", "H -1.886 -1.790 0.499", "H 0.444 -1.069 0.927", "H -0.276 2.539 -0.040", "H -1.873 1.902 -1.830", "H -2.666 2.169 0.505", "H 1.396 -1.451 -1.960", "H -0.279 -2.031 -2.667", "H 2.439 -0.183 -1.394", "H 3.068 -1.620 -1.782", "H 1.732 1.596 -0.536", "H 2.508 0.737 0.475"], "the products' complex": ["Ge 0.803 -0.956 -2.174", "Si 0.052 -1.903 -0.114", "Ge -0.502 -0.804 2.807", "O -0.208 -0.685 0.990", "O -2.221 1.128 -0.078", "O -0.307 2.749 -1.399", "O 1.310 1.648 0.534", "H 1.081 -2.091 -3.183", "H -0.256 -0.018 -2.785", "H 2.108 -0.158 -1.978", "H -1.209 -2.666 -0.318", "H 1.069 -2.849 0.422", "H 0.793 -1.370 3.403", "H -1.701 -1.747 2.979", "H -0.790 0.642 3.215", "H 2.171 1.354 0.201", "H -1.583 0.512 0.331", "H 0.354 2.391 -0.757", "H -1.648 1.742 -0.586", "H 0.815 0.818 0.712", "H -0.133 2.264 -2.221"], "saddle 3": ["Ge -1.519 0.008 3.089", "Si -0.519 -0.631 0.880", "Ge -1.934 1.086 -0.236", "O -0.090 -0.696 -0.868", "O 0.965 -1.876 -1.236", "O 2.991 -0.617 -1.781", "O 1.512 1.448 -1.694", "H -1.024 -0.948 4.225", "H -1.155 1.429 3.622", "H -3.074 -0.043 3.221", "H -0.953 -2.056 0.985", "H 0.877 -0.419 1.372", "H -1.764 2.393 0.579", "H -1.821 1.473 -1.731", "H -3.389 0.603 -0.008", "H 2.112 -1.244 -1.539", "H 0.548 -2.217 -2.048", "H 2.574 0.322 -1.793", "H 3.619 -0.656 -1.038", "H 1.255 1.817 -2.554", "H 0.788 0.825 -1.445"]}, "run_times": ["search by a learned potential (OrbMol-v2) plus a model of solvation, 4 runs (10 to 21 atoms): 15 to 1,154 s each on 16 vCPUs (AMD EPYC, Intel Xeon).", "convergence of saddles, with the descents to their ends, by B3LYP-D4 in C-PCM water, in PySCF, 3 runs (21 atoms): 288 to 763 s each on 8 vCPUs (AMD EPYC).", "relaxation of the lowest candidates by B3LYP-D4 in C-PCM water, in PySCF, 4 runs (21 atoms): 245 to 444 s each on 8 vCPUs (AMD EPYC).", "vibrations by B3LYP-D4 in C-PCM water, in PySCF, 6 runs (21 atoms): 387 to 582 s each on 16 vCPUs (AMD EPYC, Intel Xeon).", "relaxation of the lowest candidates by B3LYP-D4 in C-PCM water, in PySCF, 5 runs (3 to 12 atoms): 17 to 137 s each on 4 vCPUs (AMD EPYC).", "vibrations by B3LYP-D4 in C-PCM water, in PySCF, 5 runs (3 to 12 atoms): 7 to 320 s each on 4 vCPUs (AMD EPYC).", "search by a learned potential (OrbMol-v2) plus a model of solvation, 2 runs (3 to 4 atoms): 10 to 60 s each on 4 vCPUs (AMD EPYC).", "def2-TZVPD single points in PySCF, in four functionals in SMD water, and in ωB97M-V also in C-PCM and a vacuum, 11 runs (3 to 21 atoms): 18 to 568 s each on 4 vCPUs (AMD EPYC, Intel Xeon)."]}